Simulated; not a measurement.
{"reaction": "[RuO₂F₂(H₂O)₂] + 2 H⁺ + 2 e⁻ ⇌ [RuF₂(OH)₂(H₂O)₂]", "what": "Reduction of Ru(VI) with 2 × fluoride, at a net charge of 0, to Ru(IV), with a proton for each electron", "ligand": {"name": "fluoride", "as_a_neutral_molecule": "HF", "SMILES_without_its_movable_protons,_and_with_its_donors_numbered": "[F-:1]"}, "about": "An equilibrium in water at 25 °C and infinite dilution, of the sort that decides what wet etches, cleans and polishes dissolve and keep in solution. A complex here has one central atom, and is given in its lowest form found, with whatever number of bound waters that has. Ions and ligands are crossed to fill series, so many of these species would really precipitate, polymerise or react further, or form too slowly to be seen, and none of that is considered.", "series": ["Reduction of M(VI) with 2 × fluoride, at a net charge of 0, to M(IV), with a proton for each electron", "Reduction of Ru(VI) with 2 × L, at a net charge of 0, to Ru(IV), with a proton for each electron", "Reduction of Ru(VI) with n × fluoride, at a net charge of 0, to Ru(IV), with a proton for each electron", "Reduction of Ru(VI) with 2 × fluoride, at a net charge of q, to Ru(IV), with a proton for each electron"], "method": {"solvent": "There are two models of the water, both inside a continuum. The fuller one gives each solute 12 explicit outer waters, beyond any that are bound to its centre. The other has no outer waters. The continuum has no hydrogen bonds, and hydrates small or highly charged ions too weakly, so without outer waters a reaction that neutralises charge is often too favourable by many powers of ten.", "structures": "The learned potential OrbMol-v2, with a cheap continuum and corrections from DFT, searched the number of bound waters, the donors, the protons' places, the shape and the conformation. The lowest forms were then relaxed in B3LYP-D4 by PySCF, in C-PCM water with SMD's radii, with def2-SVP on H to F, def2-TZVP on heavier atoms (less the main groups' f functions), and diffuse functions on N, chalcogens and halogens. They were ranked by their free energy in ωB97M-V, the main method, less 8 kJ/mol for each bound water, which is our estimate of its gain from outer waters. The lowest was given outer waters, as were any close second and any likely form with one or two more bound waters, which may last only among outer ones. The lowest of those was then taken, by that method and the potential's vibrations, or by DFT's own where those were in doubt. It's used in every method. The model with no outer waters uses the form from which that cluster was begun, which needn't be its own lowest. Except under its clusters, a species is described below as it is with no outer waters.", "outer_waters": "The learned potential searched about 250 arrangements of the outer waters on that form, and B3LYP-D4 relaxed the whole of the likeliest cluster in which the solute keeps its protons and ligands. Its vibrations are from one-sided differences of DFT's forces, less the potential's estimate of their anharmonic error. A solute X has the chemical potential of X(H₂O)₁₂, less that of (H₂O)₁₂ at a twelfth of the liquid's concentration. One minimum so stands for the liquid's many arrangements. Bound waters may come off as it relaxes, which leaves more than 12 outer ones, and those further ones are subtracted at water's own chemical potential. The solute's conformation isn't searched again among the waters, so it may keep an inner hydrogen bond that they would really open. A free ligand, or an ion with only water's ligands, usually has the mean of two or three independent searches. Any CCSD(T) value with outer waters is ωB97M-V's, plus what CCSD(T) changes in the reaction without them, in which each proton is for this counted as H₃O⁺ less H₂O. There is none if a species has another form among the waters.", "free_energies": "All methods share the terms for nuclear motion: a rigid rotor with B3LYP-D4's unscaled harmonic vibrations, from differences of its forces, with Grimme's free-rotor entropy for modes under about 100 cm⁻¹. Small imaginary wavenumbers, which waters' nearly free turns often give, count as real. The terms include the spin's multiplicity and the symmetry number, which for a complex and its clusters is that of its donors on the nearest ideal polyhedron, halved if it's chiral and its ligand isn't. A linear complex has the whole molecule's, if that is larger. Other forms, conformers and orbital degeneracy aren't counted. Solutes are at 1 mol/L, and water is the pure liquid.", "stand_ins": "So it searched again, with a closed-shell element standing in for the centre, for the outer waters of [RuO₂F₂(H₂O)]. DFT relaxed both results with the real element, and the second was taken if it was clearly lower or a new form.", "energies": "Final energies are single points by PySCF, in the def2-TZVPD basis with density fitting, in SMD's continuum of water at 25 °C, with SMD18's radii for Br and I and at least 2 Å for each metal. Elements past Kr have def2's scalar-relativistic core potentials, and there is no other relativity, no spin–orbit coupling and no counterpoise correction. The second continuum is C-PCM, with 1.2 times the van der Waals radii (1.32 Å for H, and at least 2.4 Å for metals) and no surface tensions. The values in a vacuum are on the same structures. There most ions with two or more negative charges don't bind their last electrons, which only the basis holds in. Open shells are unrestricted. Several fillings of the centre's open shell were tried where its levels lie close. ", "water": "With outer waters, a water molecule's chemical potential is the step from (H₂O)₁₂ to (H₂O)₁₃, by the means of about 16 searches of each. Without them, it's that of one molecule in the continuum, at 55.34 mol/L.", "electrons": "The electron is at the standard hydrogen electrode, with H₂ gas at 1 bar calculated in the same method.", "properties": "Charges, spins and Wiberg's bond orders are of ωB97M-V's orbitals in SMD, in intrinsic atomic orbitals that are built on the free atoms' Hartree–Fock orbitals. The frontier levels are that calculation's too, where the lowest empty one is often a diffuse state, and the dipole is about the centre of mass.", "tests": "Of 464 species that were searched again with twice the starts, 13 came out over 14 kJ/mol lower with outer waters, which is 2.5 powers of ten in a constant, and 13 as much higher. The largest fall was 25 kJ/mol. Of 925 searches of outer waters on ions that had several, 1 ended over 25 kJ/mol above their middle one, or the lower of two. Such a stray is left out, but wouldn't be noticed in a complex with a ligand, which nearly always has only one. In 189 reactions with no outer waters, ωB97M-V/def2-QZVPPD was 2.9 kJ/mol from the main method on average (4.2% of their free energies' mean size). In 189 reactions with no outer waters, ωB97M-V by Psi4 was 0.9 kJ/mol from the main method on average (1.3% of their free energies' mean size).", "runs": "The runs below include those on rival forms, whose warnings needn't apply to the forms that are used."}, "results": [{"model": "with 12 outer waters", "equation": "[RuO₂F₂(H₂O)₂] + 2 H⁺ + 2 e⁻ ⇌ [RuF₂(OH)₂(H₂O)₂]", "known_error": "Against 76 potentials that were measured, or follow from measured constants, ωB97M-V's values with 12 outer waters were 0.20 V off on average (34% of their mean size), with a mean error of +0.12. The other methods' average misses were: PBE0-D3(BJ) 0.19, r²SCAN-D4 0.31, CCSD(T) 0.08 (on 12). Between like-charged cases that differ only in the ion or the ligand, the 104 changes were off by 35% of their measured mean size, and 96% of the 83 of 0.2 V or more had the right sign. Within one oxidation state, the 46 changes were off by 14% of their measured mean size, and 100% of the 35 of 0.2 V or more had the right sign. The check of ωB97M-V, whose marks were 0.3 V, 50% and 85%, was passed. For the 4 with this case's charges, the mean error was +0.08. Too few have this ion or this ligand to give an error for those.", "scatter": "Independent searches of one solute's outer waters scatter by about 6 kJ/mol, which here is a standard deviation of about 0.04 in the value.", "standard potential against the hydrogen electrode, in V": {"ωB97M-V": 1.57, "PBE0-D3(BJ)": 1.36, "r²SCAN-D4": 0.97}, "agreement": "The 3 methods agree in sign, and span 0.60, or 38% of ωB97M-V's value. They share the structures and the model of the water, whose errors aren't in that spread."}, {"model": "with no outer waters", "equation": "[RuO₂F₂(H₂O)] + H₂O + 2 H⁺ + 2 e⁻ ⇌ [RuF₂(OH)₂(H₂O)₂]", "known_error": "Against 76 potentials that were measured, or follow from measured constants, ωB97M-V's values with no outer waters were 0.47 V off on average (83% of their mean size), with a mean error of +0.43. The other methods' average misses were: PBE0-D3(BJ) 0.36, r²SCAN-D4 0.27, LC-ωPBE-D3(BJ) 0.44, CCSD(T) 0.29 (on 12). Between like-charged cases that differ only in the ion or the ligand, the 104 changes were off by 29% of their measured mean size, and 99% of the 83 of 0.2 V or more had the right sign. Within one oxidation state, the 46 changes were off by 18% of their measured mean size, and 100% of the 35 of 0.2 V or more had the right sign. The check of ωB97M-V, whose marks were 0.3 V, 50% and 85%, was missed. For the 4 with this case's charges, the mean error was +0.25. Too few have this ion or this ligand to give an error for those.", "standard potential against the hydrogen electrode, in V": {"ωB97M-V": 1.52, "PBE0-D3(BJ)": 1.28, "r²SCAN-D4": 0.96, "LC-ωPBE-D3(BJ)": 1.48}, "agreement": "The 4 methods agree in sign, and span 0.56, or 37% of ωB97M-V's value. They share the structures and the model of the water, whose errors aren't in that spread.", "in_another_continuum": {"ωB97M-V in C-PCM": 1.49}}], "change_per_unit_of_pH_V": -0.059, "free_energy's_parts_kJ_per_mol, with H₂ as the reductant": {"ωB97M-V energy in a vacuum": -329.3, "ωB97M-V SMD solvation": -57.3, "B3LYP-D4 nuclear motion, with spin and symmetry": 93.9, "total with no outer waters": -292.8, "ωB97M-V change to the model with outer waters": -10.5, "total with 12 outer waters": -303.3}, "species": [{"species": "[RuO₂F₂(H₂O)]", "spin": "triplet", "spins_tried": ["triplet", "singlet"], "ωB97M-V_⟨S²⟩": 2.009, "coordination_number": 5, "shape": "trigonal bipyramidal", "opposite_each_other": ["F and H₂O"], "bonds_to_the_centre": [{"donor": "F", "B3LYP-D4_lengths_Å": [1.877, 1.921], "ωB97M-V_bond_orders": [0.51, 0.47]}, {"donor": "O", "B3LYP-D4_lengths_Å": [1.694, 1.695], "ωB97M-V_bond_orders": [1.58, 1.57]}, {"donor": "H₂O", "B3LYP-D4_lengths_Å": [2.107], "ωB97M-V_bond_orders": [0.29]}], "ωB97M-V_charges_e": {"Ru": 1.9, "F, on average": -0.59, "O, on average": -0.47, "H₂O": 0.22}, "ωB97M-V_spin_on_the_centre": 0.95, "most_positive_proton": {"on": "O", "ωB97M-V_charge_e": 0.458, "B3LYP-D4_bond_length_Å": 0.975}, "ωB97M-V_levels_eV": {"highest filled": -10.644, "lowest empty": -2.244}, "ωB97M-V_dipole_D": 9.46, "ωB97M-V_SMD_solvation_energy_kJ_per_mol": -98.4, "B3LYP-D4_zero_point_energy_kJ_per_mol": 94.5, "symmetry_number": 1, "searched": {"relaxations by the learned potential": 264, "constitutions ranked by DFT": 16, "forms that DFT began to relax": 13}, "other_forms": [{"form": "[RuOF₂(OH)₂]", "spin": "singlet", "shape": "trigonal bipyramidal", "donors": {"F": 2, "O": 1, "OH": 2}, "free_energy_above_it_with_no_outer_waters_kJ_per_mol": {"ωB97M-V": 6.6, "PBE0-D3(BJ)": 16.3, "r²SCAN-D4": 12.5, "LC-ωPBE-D3(BJ)": 18.2}}, {"form": "[RuOF₂(OH)₂(H₂O)]", "spin": "singlet", "shape": "octahedral", "donors": {"F": 2, "OH": 2, "O": 1, "H₂O": 1}, "free_energy_above_it_with_no_outer_waters_kJ_per_mol": {"ωB97M-V": 20.1, "PBE0-D3(BJ)": 32.7, "r²SCAN-D4": 15.6, "LC-ωPBE-D3(BJ)": 37.3}}], "B3LYP-D4_harmonic_wavenumbers_cm⁻¹": "134 159 213 226 242 249 293 323 416 545 604 652 840 889 957 1606 3692 3764", "B3LYP-D4_atoms_Å": "Ru 0.000 0.000 0.000; F -1.477 0.477 -1.055; F -0.899 -1.662 0.350; O 1.418 -0.737 -0.567; O 0.166 0.399 1.638; O 0.765 1.861 -0.628; H 1.689 2.015 -0.359; H 0.256 2.626 -0.300", "forms_compared_with_outer_waters": {"about": "Each is from its own search, and as DFT left it. Their free energies are by ωB97M-V and the learned potential's vibrations, and are unsure by about 10 kJ/mol. ", "forms": [{"form": "[RuO₂F₂(H₂O)₂]", "spin": "triplet", "shape": "octahedral", "donors": {"F": 2, "O": 2, "H₂O": 2}, "free_energy_kJ_per_mol": 0}, {"form": "[RuO₂F₂(H₂O)]", "spin": "triplet", "shape": "trigonal bipyramidal", "donors": {"F": 2, "O": 2, "H₂O": 1}, "free_energy_kJ_per_mol": 24}, {"form": "[RuOF₂(OH)₂]", "spin": "singlet", "shape": "trigonal bipyramidal", "donors": {"F": 2, "O": 1, "OH": 2}, "free_energy_kJ_per_mol": 49}, {"form": "[RuOF₂(OH)₂(H₂O)]", "spin": "singlet", "shape": "octahedral", "donors": {"F": 2, "OH": 2, "O": 1, "H₂O": 1}, "free_energy_kJ_per_mol": 52}]}, "its_clusters_with_outer_waters": [{"its_form_in_this_cluster": {"form": "[RuO₂F₂(H₂O)₂]", "spin": "triplet", "shape": "octahedral", "donors": {"F": 2, "O": 2, "H₂O": 2}}, "hydrogen_bonds_given_to_the_outer_waters": 4, "hydrogen_bonds_taken_from_them": 2, "ωB97M-V_charge_on_them_e": 0.33, "B3LYP-D4_bonds_to_the_centre_Å": {"F": [1.951, 1.989], "O": [1.707, 1.708], "H₂O": [2.067, 2.187]}, "ωB97M-V_chemical_potential_less_that_with_no_outer_waters_kJ_per_mol": -27.1}], "the_first_cluster's_B3LYP-D4_atoms_Å": "Ru 0.000 0.000 0.000; F -1.004 1.241 -1.186; F -0.737 -1.454 -1.071; O 1.258 -0.980 0.612; O -1.251 -0.087 1.158; O 0.795 1.673 0.917; H 0.841 2.482 0.300; H 1.734 1.514 1.248; O 1.397 0.366 -1.643; H 2.349 0.412 -1.323; H 1.252 1.192 -2.191; O 4.011 -2.333 -0.886; H 4.810 -2.740 -1.253; H 3.336 -2.352 -1.618; O 0.923 3.758 -0.631; H 1.713 4.286 -0.441; H 1.041 3.424 -1.557; O 2.170 -2.100 -2.866; H 2.740 -1.737 -3.587; H 1.722 -1.308 -2.505; O 4.877 1.111 -3.239; H 4.602 0.946 -2.303; H 5.839 1.229 -3.219; O 3.906 0.401 -0.806; H 4.060 -0.573 -0.735; H 3.820 0.742 0.115; O 3.269 2.781 -4.708; H 3.915 2.250 -4.182; H 3.641 3.676 -4.740; O 3.859 -0.980 -4.741; H 3.375 -0.561 -5.469; H 4.260 -0.230 -4.240; O 3.260 1.232 1.725; H 3.309 0.439 2.332; H 3.686 1.964 2.196; O 3.306 -0.954 3.266; H 3.366 -1.764 2.696; H 4.074 -0.999 3.856; O -1.450 1.904 -3.766; H -2.120 2.604 -3.802; H -1.426 1.621 -2.826; O 3.356 -3.153 1.653; H 3.592 -2.904 0.726; H 4.003 -3.827 1.907; O 1.121 2.588 -3.065; H 1.849 2.703 -3.728; H 0.268 2.486 -3.545"}, {"species": "[RuF₂(OH)₂(H₂O)₂]", "spin": "triplet", "spins_tried": ["triplet", "singlet"], "ωB97M-V_⟨S²⟩": 2.009, "coordination_number": 6, "shape": "octahedral", "opposite_each_other": ["F and F", "H₂O and OH", "H₂O and OH"], "bonds_to_the_centre": [{"donor": "F", "B3LYP-D4_lengths_Å": [1.915, 1.916], "ωB97M-V_bond_orders": [0.54, 0.53]}, {"donor": "OH", "B3LYP-D4_lengths_Å": [1.911, 1.916], "ωB97M-V_bond_orders": [0.77, 0.76]}, {"donor": "H₂O", "B3LYP-D4_lengths_Å": [2.137, 2.141], "ωB97M-V_bond_orders": [0.26, 0.25]}], "ωB97M-V_charges_e": {"Ru": 1.74, "F, on average": -0.61, "H₂O, on average": 0.18, "OH, on average": -0.44}, "ωB97M-V_spin_on_the_centre": 1.61, "most_positive_proton": {"on": "O", "ωB97M-V_charge_e": 0.445, "B3LYP-D4_bond_length_Å": 0.973}, "ωB97M-V_levels_eV": {"highest filled": -10.059, "lowest empty": -1.029}, "ωB97M-V_dipole_D": 10.52, "ωB97M-V_SMD_solvation_energy_kJ_per_mol": -186.5, "B3LYP-D4_zero_point_energy_kJ_per_mol": 217.3, "symmetry_number": 2, "searched": {"relaxations by the learned potential": 264, "constitutions ranked by DFT": 25, "forms that DFT began to relax": 12}, "other_forms": [{"form": "[RuF₂(OH)₂(H₂O)₂]", "spin": "singlet", "shape": "octahedral", "donors": {"F": 2, "OH": 2, "H₂O": 2}, "free_energy_above_it_with_no_outer_waters_kJ_per_mol": {"ωB97M-V": 36.7, "PBE0-D3(BJ)": 50.9, "r²SCAN-D4": 53.9, "LC-ωPBE-D3(BJ)": 54.1}}], "B3LYP-D4_harmonic_wavenumbers_cm⁻¹": "148 152 170 183 199 203 215 228 243 255 280 359 365 366 401 511 517 527 542 610 637 728 751 977 1059 1592 1611 3717 3720 3722 3745 3793 3796", "B3LYP-D4_atoms_Å": "Ru 0.000 0.000 0.000; F -1.039 -0.063 -1.607; F 0.931 -0.170 1.667; O -1.804 -0.473 1.044; O 1.586 0.519 -0.941; O -0.389 1.847 0.298; O 0.373 -2.085 -0.316; H -1.814 -1.324 1.516; H 2.068 -0.258 -1.272; H 0.318 2.393 -0.091; H -2.092 0.200 1.687; H -0.059 -2.686 0.315; H 1.311 -2.343 -0.338", "its_clusters_with_outer_waters": [{"hydrogen_bonds_given_to_the_outer_waters": 5, "hydrogen_bonds_taken_from_them": 4, "ωB97M-V_charge_on_them_e": 0.14, "B3LYP-D4_bonds_to_the_centre_Å": {"F": [1.902, 1.931], "OH": [1.935, 1.947], "H₂O": [2.09, 2.094]}, "ωB97M-V_chemical_potential_less_that_with_no_outer_waters_kJ_per_mol": -28.6}], "the_first_cluster's_B3LYP-D4_atoms_Å": "Ru 0.000 0.000 0.000; F -1.253 -0.348 -1.427; F 1.175 0.195 1.483; O -1.528 -0.393 1.377; O 1.395 0.416 -1.274; O -0.510 1.878 0.060; O 0.518 -2.024 -0.048; H -1.707 -1.362 1.460; H 1.928 -0.364 -1.502; H 0.130 2.431 -0.440; H -2.419 0.055 1.207; H -0.181 -2.593 0.365; H 0.689 -2.392 -0.975; O -1.704 -3.070 1.042; H -2.287 -3.026 0.238; H -1.949 -3.862 1.543; O -3.751 2.911 2.601; H -4.091 3.091 3.491; H -2.758 2.906 2.675; O 1.565 3.082 -1.496; H 1.678 2.104 -1.582; H 1.243 3.376 -2.361; O -1.591 -3.857 -3.215; H -1.698 -4.812 -3.087; H -2.192 -3.438 -2.553; O -5.203 -0.979 -0.933; H -4.913 -0.488 -0.137; H -4.988 -0.353 -1.666; O -1.054 2.818 2.536; H -0.834 2.494 1.622; H -0.635 3.689 2.603; O -4.369 0.859 -2.843; H -3.754 0.445 -3.467; H -3.805 1.427 -2.265; O -2.942 2.393 -1.069; H -2.030 2.245 -0.713; H -3.272 3.223 -0.648; O -2.927 -2.465 -1.268; H -3.822 -2.052 -1.169; H -2.324 -1.693 -1.346; O -3.846 0.727 0.915; H -3.978 1.387 1.633; H -3.612 1.289 0.135; O -4.026 4.494 0.353; H -3.981 4.033 1.225; H -3.479 5.287 0.459; O 0.874 -2.940 -2.470; H 0.007 -3.323 -2.765; H 1.511 -3.668 -2.527"}], "run_times": ["a search by a learned potential (OrbMol-v2, with a cheap continuum), with single points and forces by B3LYP-D4 in C-PCM water in PySCF, 4 runs (11 to 16 atoms): 213 to 481 s each on 8 vCPUs (AMD EPYC).", "relaxation of the likeliest forms by B3LYP-D4 in C-PCM water, in PySCF, 4 runs (11 to 16 atoms): 187 to 467 s each on 8 vCPUs (AMD EPYC).", "a search by a learned potential (OrbMol-v2, with a cheap continuum), with single points by B3LYP-D4 in C-PCM water in PySCF (3 atoms): 18 s on 8 vCPUs (AMD EPYC).", "relaxation of the likeliest forms by B3LYP-D4 in C-PCM water, in PySCF (3 atoms): 17 s on 4 vCPUs (AMD EPYC).", "vibrations by B3LYP-D4 in C-PCM water, in PySCF, 5 runs (2 to 11 atoms): 5 to 239 s each on 4 vCPUs (AMD EPYC).", "def2-TZVPD single points in PySCF, in four functionals in SMD water, and in ωB97M-V also in C-PCM and a vacuum, 13 runs (2 to 13 atoms): 5 to 360 s each on 4 vCPUs (AMD EPYC, Intel Xeon).", "a search for forms with more bound waters by a learned potential (OrbMol-v2, with a cheap continuum), with single points by B3LYP-D4 in C-PCM water in PySCF (11 atoms): 40 s on 8 vCPUs (AMD EPYC).", "a search of outer waters by a learned potential (OrbMol-v2, with a cheap continuum), 5 runs (44 to 49 atoms): 482 to 829 s each on 32 vCPUs (AMD EPYC, Intel Xeon).", "relaxation with outer waters by B3LYP-D4 in C-PCM water, in PySCF, 9 runs (44 to 49 atoms): 649 to 1,447 s each on 16 vCPUs (AMD EPYC, Intel Xeon).", "a search of outer waters by a learned potential (OrbMol-v2, with a cheap continuum), with a closed-shell stand-in for the centre, 4 runs (44 to 47 atoms): 790 to 1,273 s each on 32 vCPUs (AMD EPYC).", "def2-TZVPD single points in PySCF, in three functionals in SMD water, 5 runs (44 to 49 atoms): 1,184 to 1,464 s each on 16 vCPUs (AMD EPYC, Intel Xeon).", "vibrations with outer waters by B3LYP-D4 in C-PCM water, in PySCF, 5 runs (47 to 49 atoms): 1,483 to 3,399 s each on 32 vCPUs (AMD EPYC, Intel Xeon).", "vibrations by B3LYP-D4 in C-PCM water, in PySCF, 2 runs (13 atoms): 158 to 208 s each on 16 vCPUs (AMD EPYC, Intel Xeon).", "relaxation by B3LYP-D4 in C-PCM water, in PySCF (2 atoms): 17 s on 4 vCPUs (AMD EPYC)."]}